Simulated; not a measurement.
{"formula": "Sc3Ga2Al", "space_group": "P4/mmm", "property": "Bader charges", "method": {"name": "r²SCAN, with Bader's analysis of the density", "program": "our DFT code", "known_error": "In our tests on over 100 crystals, our DFT code's and VASP's mean charges of an element differed by 0.01 e in the median, and by about 0.3 e at most, in perchlorates, where our DFT code's match a calculation with all the electrons."}, "notes": ["A Bader charge is not an oxidation state: in a salt it's usually smaller, and in an alloy it also counts how the atoms share the space.", "Our own script averages the atoms' charges, and gives any maximum of the density on a bond between two like atoms of a non-metal or metalloid to those atoms.", "Electrons between the atoms, as in an electride, count as an atom's unless the density has a maximum there."], "structure": {"cell": {"a": 3.343, "c": 10.093}, "sites": [["Sc", "1a", 0, 0, 0], ["Sc", "2g", 0, 0, 0.3295], ["Ga", "2h", 0.5, 0.5, 0.166], ["Al", "1d", 0.5, 0.5, 0.5]], "relaxed_in": "r²SCAN", "starting_structure": "a calculated one from the Alexandria database"}, "values": {"mean_charges_e": {"Sc": 1.34, "Ga": -1.39, "Al": -1.23}, "mean_basin_volumes_Å3": {"Sc": 12.4, "Ga": 25.1, "Al": 25.5}}, "ground_state": {"method": "r²SCAN", "program": "our DFT code", "energy_above_hull_meV_per_atom": 55, "magnetic_order": "none"}, "run_times": {"this_property": ["Our DFT code, r²SCAN single point with Bader charges (6 atoms, 768 k-points): 13 s on 4 vCPUs (AMD EPYC)."]}}